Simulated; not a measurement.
{"formula": "LaYRh4In2", "space_group": "P-6m2", "property": "relaxed structure and formation energy", "method": {"name": "r²SCAN", "program": "dft", "known_error": "On alloys and other crystals with few anions or none in our tests, it missed measured formation enthalpies by 0.05 eV per atom and volumes by 1.5% on average. Its competing phases and elements may have used any of our builds. Put on one zero, their energies agreed within 0.13 meV per atom in nine of ten, but about one magnetic run in fifty ended in another state."}, "notes": ["A learned potential took the relaxation's first steps, and DFT finished it. No distortion of lower symmetry was looked for, except any that an order of spins or orbitals brings, so the crystal may be unstable against one.", "The hull is built from a list of measured and predicted phases of these elements, in the same method. Most of those were relaxed by a learned potential and then loosely by DFT, which in a few left the potential's cell as it was.", "In our tests the cohesive energies of 22 transition metals missed by 0.4 eV per atom on average, and a compound carries its elements' errors in proportion.", "The states at the Fermi level are averaged over about 0.1 eV.", "A label such as Rh1 counts that element's sites, in the structure's order.", "Our list of phases has no other structure of this formula, so none was compared."], "values": {"formation_energy_eV_per_atom": -0.668, "energy_above_hull_meV_per_atom": 106, "cohesive_energy_eV_per_atom": 4.99, "band_gap_eV": 0.0, "states_at_fermi_level_per_eV_per_atom": 0.52, "unenhanced_sommerfeld_coefficient_mJ_per_K2_per_mol_of_atoms": 1.23, "density_g_per_cm3": 9.02, "volume_Å3_per_atom": 20.0, "magnetic_order": "none", "dimensions_of_bonding": 3, "is_polar": false, "nearest_neighbours_Å": {"Rh–In": 2.71, "Y–Rh": 2.97, "La–Rh": 3.04}, "neighbours": {"La": "8 Rh (6 at 3.04 and 2 at 3.11 Å) and 6 In at 3.53 Å", "Y": "8 Rh (6 at 2.97 and 2 at 2.98 Å) and 6 In at 3.38 Å", "Rh1": "3 In at 2.71 Å, 4 Rh (1 at 2.84 and 3 at 3.04 Å), 3 Y at 2.97 Å and 1 La at 3.11 Å", "Rh2": "3 In at 2.73 Å, 1 Y at 2.98 Å, 4 Rh (3 at 3.04 and 1 at 3.11 Å) and 3 La at 3.04 Å", "In": "6 Rh (3 at 2.71 and 3 at 2.73 Å), 3 Y at 3.38 Å and 3 La at 3.53 Å"}, "lowest_mixture_of_other_formulas": [{"formula": "YRh2In", "space_group": "Fm-3m", "share_of_atoms": 0.5, "formation_energy_eV_per_atom": -0.81, "structure_is_from": "the Materials Project"}, {"formula": "La2Rh4In3", "space_group": "Cmce", "share_of_atoms": 0.375, "formation_energy_eV_per_atom": -0.739, "structure_is_from": "OQMD"}, {"formula": "LaRh2", "space_group": "Fd-3m", "share_of_atoms": 0.125, "formation_energy_eV_per_atom": -0.731, "structure_is_from": "the Materials Project"}], "energy_above_that_mixture_meV_per_atom": 106}, "structure": {"cell": {"a": 4.514, "c": 9.067}, "sites": [["La", "1a", 0, 0, 0], ["Y", "1d", "1/3", "2/3", 0.5], ["Rh", "2g", 0, 0, 0.3433], ["Rh", "2h", "1/3", "2/3", 0.1718], ["In", "2i", "2/3", "1/3", 0.2626]], "relaxed_in": "r²SCAN", "before_relaxation": {"source": "a calculated one from the Open Quantum Materials Database", "space_group": "P-6m2", "cell": {"a": 4.574, "c": 9.047}, "sites": [["La", "1a", 0, 0, 0], ["Y", "1d", "1/3", "2/3", 0.5], ["Rh", "2g", 0, 0, 0.3411], ["Rh", "2h", "1/3", "2/3", 0.1713], ["In", "2i", "2/3", "1/3", 0.262]]}}, "notes_on_the_results": {"notes": ["The formation energy is relative to double hcp La, hcp Y (ferromagnetic in r²SCAN, unlike the real metal; the moments lower that metal by about 40 meV per Y atom), fcc Rh and tetragonal In.", "No lower state came from starting with parallel spins."]}, "run_times": {"relaxation_and_ground_state": ["The learned potential PET-MAD, first guess at the structure, which DFT may not use (8 atoms): 10 s on 4 vCPUs (AMD EPYC).", "r²SCAN single point, 5 runs (8 atoms): from 14 s (256 k-points, light settings) to 29 s (726 k-points) on 4 vCPUs (Intel Xeon), summing to 1.8 min.", "r²SCAN relaxation (8 atoms, 320 k-points, 6 steps): 29 s on 4 vCPUs (Intel Xeon).", "r²SCAN single point with band energies (8 atoms, 405 k-points, bands at 147 k-points): 29 s on 4 vCPUs (Intel Xeon).", "Together these used 12 vCPU-minutes."]}}